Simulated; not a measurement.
{"formula": "Cs3NdSm2Te6", "space_group": "C2/m", "property": "relaxed structure and formation energy", "method": {"name": "r²SCAN+rVV10", "program": "our DFT code"}, "notes": ["A learned potential took the relaxation's first steps, and DFT finished it. No distortion of lower symmetry was looked for, except any that an order of spins or orbitals brings, so the crystal may be unstable against one.", "The values with spin–orbit coupling rest on a further run, with no atom moved. All the others leave it out. In our tests on six compounds, our DFT code and VASP differed by 0.01 eV per atom on average in the coupling's effect on the formation energy.", "The hull is built from a list of measured and predicted phases of these elements, in the same method. Most of those were relaxed by a learned potential and then loosely by DFT, which in a few left the potential's cell as it was.", "A label such as Cs1 counts that element's sites, in the structure's order.", "The formation energy is relative to bcc Cs, double hcp Nd, rhombohedral Sm and trigonal Te.", "Our list of phases has no other structure of this formula, so none was compared.", "Nd and Sm are calculated as trivalent, with their 4f electrons held in the core, so those moments and levels are left out. Their PAW files are pslibrary's, regenerated with an added f projector that was set by agreement with VASP.", "Holding 4f in the core leaves false steps in formation energy from one lanthanide to the next. The energy above the hull mostly cancels these steps. A frozen 4f shell overstates the lanthanides' contraction. In our r²SCAN tests against measured cells, insulators' volumes were typically 2% too large with Pr or Nd and 1 to 2% too small with Dy to Tm, against 0.5% too large with Y, La or Lu. Sm's empty 4f level may really lie below the conduction band, and narrow the gap.", "The gap in r²SCAN+rVV10 is typically 20 to 30% too narrow, by our tests.", "With spin–orbit coupling a gap in r²SCAN+rVV10 is usually too narrow, so it needn't be nearer the real one than the gap without.", "Its values with spin–orbit coupling are our DFT code's without it, plus the changes that VASP finds in r²SCAN, since our DFT code can't add it with our PAW files that hold 4f electrons in the core."], "values": {"formation_energy_eV_per_atom": -1.683, "energy_above_hull_meV_per_atom": 0, "band_gap_eV": 1.49, "gap_is_direct": false, "least_direct_gap_eV": 2.02, "density_g_per_cm3": 5.51, "volume_Å3_per_atom": 40.44, "magnetic_order_without_4f_moments": "none", "formation_energy_with_spin_orbit_eV_per_atom": -1.669, "band_gap_with_spin_orbit_eV": 1.2, "least_direct_gap_with_spin_orbit_eV": 1.89, "dimensions_of_bonding": 3, "is_polar": false, "nearest_neighbours_Å": {"Sm–Te": 3.16, "Nd–Te": 3.19, "Cs–Te": 3.77}, "neighbours": {"Cs1": "6 Te (2 at 3.77 and 4 at 3.79 Å)", "Cs2": "6 Te (2 at 3.77, 2 at 3.78 and 2 at 3.79 Å)", "Nd": "6 Te at 3.19 Å [NdTe₆ octahedron, angles 87 to 93°]", "Sm": "6 Te at 3.16 Å [SmTe₆ octahedron]", "Te1": "2 Sm at 3.16 Å, 1 Nd at 3.19 Å and 3 Cs (1 at 3.77 and 2 at 3.78 Å)", "Te2": "2 Sm at 3.16 Å, 1 Nd at 3.19 Å and 3 Cs (1 at 3.77 and 2 at 3.79 Å)"}, "lowest_mixture_of_other_formulas": [{"formula": "CsSmTe2", "space_group": "R-3m", "share_of_atoms": 0.667, "formation_energy_eV_per_atom": -1.682, "structure_is_by_analogy": true}, {"formula": "CsNdTe2", "space_group": "R-3m", "share_of_atoms": 0.333, "formation_energy_eV_per_atom": -1.686, "structure_is_from": "the Materials Project"}], "energy_above_that_mixture_meV_per_atom": 0}, "structure": {"cell": {"a": 7.946, "b": 13.763, "c": 9.262, "beta": 106.62}, "sites": [["Cs", "2a", 0, 0, 0], ["Cs", "4g", 0, 0.3344, 0], ["Nd", "2d", 0, 0.5, 0.5], ["Sm", "4h", 0, 0.1668, 0.5], ["Te", "4i", 0.2287, 0, 0.6953], ["Te", "8j", 0.2335, 0.3318, 0.6958]], "relaxed_in": "r²SCAN+rVV10", "before_relaxation": {"source": "a calculated one from the Alexandria database", "space_group": "C2/m", "cell": {"a": 8.049, "b": 13.939, "c": 9.338, "beta": 106.71}, "sites": [["Cs", "2a", 0, 0, 0], ["Cs", "4g", 0, 0.334, 0], ["Nd", "2d", 0, 0.5, 0.5], ["Sm", "4h", 0, 0.1667, 0.5], ["Te", "4i", 0.2284, 0, 0.6935], ["Te", "8j", 0.2326, 0.332, 0.6938]]}}, "notes_on_the_results": {"notes": ["Through its 6 Te, Nd shares edges with 6 Sm. Through its 6 Te, Sm shares edges with 3 Nd and 3 Sm. That count leaves out Cs.", "No moments survive from a start with parallel spins.", "The band gap is indirect, from Γ to the zone-boundary point k = (0, 1, 0). The least direct gap lies at a point near k = (0.51, 0.3, −0.45). Here k is in the reciprocal axes of the conventional cell.", "In VASP's r²SCAN, the gap with spin–orbit coupling is 1.24 eV, against 1.53 eV without it. Its band edges weren't searched for again with spin–orbit coupling, so its gap with that may be too wide."], "on_the_method": {"known_error": "On compounds with a large volume per atom in our tests, it missed measured formation enthalpies by 0.06 eV per atom and volumes by 1.7% on average. Its competing phases and elements may have used any of our builds. Put on one zero, their energies agreed within 0.13 meV per atom in nine of ten, but about one magnetic run in fifty ended in another state."}}, "run_times": {"relaxation_and_ground_state": ["The learned potential PET-OMat, first guess at the structure, which DFT may not use (12 atoms): 11 s on 4 vCPUs (AMD EPYC).", "Our DFT code, r²SCAN+rVV10 single point (12 atoms, 3×3×3 k-mesh, spin-polarised): 35 s on 4 vCPUs (Intel Xeon).", "Our DFT code, r²SCAN+rVV10 relaxation, 2 runs (12 atoms): 8 s (3×3×3 k-mesh, 6 steps) and 28 s (100 k-points, 2 steps) on 16 vCPUs.", "Our DFT code, r²SCAN+rVV10 single point with band energies, 3 runs (12 atoms, 3×3×3 k-mesh): from 6 s (bands at 45 k-points) to 15 s (bands at 56 k-points) on 16 vCPUs, summing to 28 s."]}}